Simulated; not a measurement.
{"formula": "NbCr2", "space_group": "Fd-3m", "property": "relaxed structure and ground state", "method": {"name": "rVV10", "program": "VASP 6.6.1", "in_general": "The crystal is relaxed with density functional theory in VASP, a plane-wave PAW code, using rVV10, a nonlocal van der Waals functional, with spin. DFT starts from a learned potential's guess (PET-MAD or PET-OMat) where that lies near the starting structure, and from the starting structure too where the guess goes far. A few collinear magnetic orders are tried wherever a moment survives, and the relaxation keeps the starting symmetry unless such an order lowers it. All this is at 0 K, for perfectly ordered crystals, without zero-point energy, spin–orbit coupling or a Hubbard U. VASP gives the energies, forces and stresses, and our own optimiser moves the atoms and the cell, with the stress corrected for the finite cutoff."}, "values": {"volume_Å3_per_atom": 14.18, "density_g_per_cm3": 7.68, "formation_energy_eV_per_atom": -0.043, "band_gap_eV": 0.0, "magnetic_order": "none"}, "structure": {"origin_choice": 2, "cell": {"a": 6.982}, "sites": [["Nb", "8a", 0.125, 0.125, 0.125], ["Cr", "16d", 0.5, 0.5, 0.5]], "relaxed_in": "rVV10", "starting_structure": "a measured one from the Crystallography Open Database", "before_relaxation": {"space_group": "Fd-3m", "origin_choice": 2, "cell": {"a": 6.974}, "sites": [["Nb", "8a", 0.125, 0.125, 0.125], ["Cr", "16d", 0.5, 0.5, 0.5]]}}, "measured": ["Measured at an unlisted temperature: a = 6.974 Å (Izvestiya Akademii Nauk SSSR, Neorganicheskie Materialy 1, 2205, 1965; COD 1524739). The relaxed volume is 0.3% larger."], "notes_on_the_results": {"notes": ["Relaxed NbCr₂: space group Fd-3m, 6 atoms in the primitive cell, 14.18 Å³ per atom, 7.68 g/cm³", "Neighbours: Nb has 12 Cr at 2.89 Å and 4 Nb at 3.02 Å. Cr has 6 Cr at 2.47 Å and 6 Nb at 2.89 Å [icosahedron].", "Formation energy: −0.043 eV per atom, from bcc Nb (space group Im-3m) and antiferromagnetic bcc Cr (space group Im-3m).", "Magnetism: no moments. No lower state came from starting with parallel or opposed spins.", "Band gap (rVV10): none, so it is a metal. The density of states at the Fermi level, averaged over about 0.1 eV, is 1.18 per eV per atom."]}, "run_times": {"this_calculation": ["VASP, rVV10 single point, 17 runs: from 30 s (6 atoms, 7×7×7 k-mesh, light settings) to 6.5 min (12 atoms, 108 k-points, spin-polarised, light settings) on 16 vCPUs, summing to 45 min.", "The learned potential PET-OMat, finite-difference Hessian to precondition DFT's relaxation (6 atoms): 11 s on 4 vCPUs (AMD EPYC).", "VASP, rVV10 relaxation (6 atoms, 6×6×6 k-mesh, 3 steps): 75 s on 16 vCPUs (AMD EPYC).", "VASP, rVV10 single point with band energies (6 atoms, 8×8×8 k-mesh, bands at 68 k-points): 2.9 min on 16 vCPUs (Intel Xeon).", "Together these used 13 vCPU-hours."]}}